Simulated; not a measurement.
{"material": "amorphous Ta₇₂Zr₂₈ oxide", "nominal_atomic_percent": {"O": 70.24, "Ta": 21.43, "Zr": 8.33}, "how_its_cells_were_made": "The learned potential PET-MAD-S 1.6 cooled 6 melts of about 102 atoms (starting temperature 3900 to 4500 K) at 85 to 99 K/ps, with its pressure corrected to DFT's, to 45% of their starting temperature, and then to 300 K in a few ps. VASP, in r²SCAN+rVV10 without spin, then relaxed each glass's atoms and volume at 0 K. Springs kept the hot anions from pairing. So fast a quench leaves more disorder than a real glass has, and the composition may really crystallise or unmix.", "cell": "Number 1 of 6. One cell's values scatter about the glass's.", "atoms_in_the_cell": {"O": 71, "Ta": 22, "Zr": 8}, "structure": {"method": "A learned potential's quench, last relaxed in r²SCAN+rVV10 by our DFT code.", "cubic_cell_side_angstrom": 10.855, "positions_angstrom": {"O": [[9.35, 9.97, 1.49], [3.05, 1.11, 2.92], [3.95, 3.96, 3.1], [8.79, 7.47, 1.77], [7.2, 8.33, 3.71], [2.52, 2.25, 5.25], [5.51, 8.84, 5.76], [6.79, 1.63, 10.6], [3.41, 3.1, 10.58], [6.9, 10.59, 1.91], [4.59, 5.2, 0.79], [7.81, 9.76, 10.39], [7.53, 10.76, 4.8], [1.83, 10.43, 6.71], [9.56, 2.1, 0.57], [8.65, 1.25, 2.64], [10.54, 2.15, 7.8], [4.58, 10.77, 4.71], [5.51, 6.21, 4.45], [4.19, 10.38, 7.26], [0.36, 6.92, 6.32], [1.78, 3.98, 6.87], [7.33, 3.99, 7.34], [6.5, 6.4, 1.73], [8.58, 4.84, 0.8], [2.19, 9.07, 9.09], [6.27, 6.44, 7.05], [9.79, 8.71, 9.0], [10.44, 5.84, 2.8], [9.3, 0.63, 9.64], [10.69, 1.8, 5.08], [9.12, 3.49, 9.18], [3.15, 7.72, 6.04], [1.07, 3.31, 3.23], [7.94, 1.19, 7.4], [1.03, 2.15, 0.94], [4.15, 0.31, 9.75], [2.9, 1.86, 8.01], [7.63, 7.12, 10.22], [1.81, 6.14, 8.55], [1.69, 5.23, 4.72], [6.85, 4.32, 2.98], [8.08, 2.68, 5.33], [9.92, 10.26, 6.73], [2.07, 9.98, 1.29], [9.99, 9.44, 3.9], [6.01, 1.76, 3.52], [2.15, 6.95, 0.1], [4.5, 5.79, 9.23], [4.19, 4.7, 6.72], [1.96, 9.74, 4.38], [7.09, 9.74, 7.74], [0.96, 3.83, 9.73], [4.78, 8.0, 0.02], [5.25, 1.92, 6.26], [9.28, 3.62, 2.95], [8.34, 5.92, 4.53], [1.32, 7.88, 2.59], [4.72, 1.71, 1.24], [10.07, 4.25, 6.01], [4.53, 9.48, 2.38], [8.41, 7.8, 6.16], [0.35, 0.5, 2.92], [1.16, 0.76, 9.49], [2.0, 4.65, 1.25], [0.11, 8.72, 0.35], [6.77, 4.98, 9.68], [10.09, 6.54, 10.34], [3.57, 6.71, 2.68], [5.14, 3.04, 8.62], [9.1, 5.9, 7.97]], "Ta": [[8.73, 5.27, 9.83], [10.56, 2.18, 2.33], [0.92, 3.39, 5.26], [8.81, 10.22, 8.22], [10.84, 2.27, 9.75], [5.78, 6.47, 10.76], [8.16, 0.61, 0.5], [3.36, 9.55, 5.67], [5.76, 4.88, 7.95], [8.85, 2.83, 7.15], [2.6, 10.82, 8.54], [6.63, 7.43, 5.4], [0.48, 9.5, 2.11], [8.12, 9.85, 3.3], [8.61, 5.65, 2.58], [5.07, 5.41, 2.78], [4.75, 0.43, 2.82], [9.02, 8.33, 0.1], [7.61, 2.67, 3.6], [9.5, 6.24, 6.2], [3.66, 2.79, 6.66], [4.89, 1.94, 10.16]], "Zr": [[2.67, 5.06, 10.21], [3.27, 8.33, 1.38], [6.16, 0.07, 6.34], [1.56, 5.82, 2.78], [2.26, 6.02, 6.58], [0.3, 10.68, 5.19], [2.88, 2.75, 1.76], [0.85, 7.67, 9.51]]}}, "density": {"method": "The volume that VASP's r²SCAN+rVV10 gave after the learned potential's quench.", "known_error": "It was 4% from the measured density (root mean square) in 45 oxide glasses and dense films.", "g_per_cm3": 7.59}, "thermal_conductivity": {"method": "Calculated by the harmonic theory of Allen and Feldman, in r²SCAN+rVV10 without spin, by our plane-wave PAW DFT code. That relaxed the cell's atoms again at its volume, to 0.003 eV/Å, and found its force constants by perturbation theory, at 500 eV and Γ. They were interpolated to 4×4×4 wavevectors, with the long-ranged forces of the Born charges. A mode's diffusivity sums its couplings to the others by the heat flux, and we gave that sum's delta function a Gaussian's standard deviation of 1.1 meV, which is four spacings of the lower half of the modes. The modes have Bose–Einstein statistics, and the structure is frozen at every temperature. Anharmonicity, the long free paths of sound waves, any electrons' heat and a film's interfaces are left out.", "known_error": "It usually reads low, and it failed its check on films. For about 55 bulk oxide glasses at room temperature, it gave a median 0.8 of the measured value, and 0.65 to 1.1 for eight in ten. About a quarter of those were measured as diffusivities, which we multiplied by our own heat capacities. For 19 oxide and nitride films the median was 0.8 too, but that range was 0.5 to 1.6, and it predicted the changes between one laboratory's films no better than assuming none. In–Zn and In–Ga–Zn oxides read 0.45 to 0.75, and no oxide of Hf or Zr could be checked. Other temperatures are nearly unchecked, and the cold values can be much lower still, as Si₃N₄'s was at 100 K.", "at_300_k_w_per_m_k": 0.819, "along_x_y_and_z_at_300_k_w_per_m_k": [0.857, 0.793, 0.807], "by_temperature_w_per_m_k": {"100 K": 0.402, "150 K": 0.556, "200 K": 0.671, "250 K": 0.756, "300 K": 0.819, "400 K": 0.901, "500 K": 0.949, "600 K": 0.979}}, "dielectric_response": {"method": "Perturbation theory in r²SCAN+rVV10 by our DFT code, on a shifted 2×2×2 mesh, with the ions' part from the harmonic modes at Γ. One soft mode can dominate that part in a cell.", "known_error": "These weren't themselves checked against measurements. In 356 oxide cells both constants were a median 2% above those of a method in VASP, whose static constant erred by about 25% against measured oxides. That one was 1.6 to 1.8 times too high for five of nine films with much La or Zr, and only 0.4 to 0.6 of the four highest measured constants, those of Nb₂O₅, SrTa₂O₆, LaLuO₃ and a bismuth borate.", "electronic_dielectric_constant": 4.69, "static_dielectric_constant": 22.0, "mean_born_charges_e": {"O": -2.56, "Ta": 6.22, "Zr": 5.61}}, "run_times": ["r²SCAN+rVV10 relaxation, perturbation theory with a field and Allen–Feldman sums in our DFT code (101 atoms): 739 s on 16 vCPUs (AMD EPYC)."]}